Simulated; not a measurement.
{"formula": "TlMgCl3", "space_group": "Pnma", "property": "electric field gradients and quadrupole couplings", "method": {"name": "r²SCAN+rVV10", "program": "dft", "known_error": "In our tests on 74 crystals, 83 quadrupole couplings of various elements lay typically 10% from the measured ones, and within 25% four times in five, though small ones can be far off."}, "notes": ["The gradients are for atoms at rest. Vzz is the tensor's principal value of largest size. A coupling is the size of eQVzz/h, for the isotope's tabulated quadrupole moment Q (Stone, IAEA, INDC(NDS)-0833, 2021). A site's number counts its element's sites in the structure's order.", "Spin–orbit coupling is left out, which can move the gradients at and beside Tl. In our tests it moved some heavy elements' by next to nothing, and Bi's in Bi₂Se₃ by over half.", "We haven't compared a gradient at Tl with measurement, so the known error doesn't cover it.", "The remaining notes are on the crystal's structure and ground state.", "Without spin–orbit coupling, the gap in r²SCAN+rVV10 of a halide of Tl or Pb is typically about 10% too narrow.", "With spin–orbit coupling a gap in r²SCAN+rVV10 is usually too narrow, so it needn't be nearer the real one than the gap without."], "caution": "Some of these results are doubtful; see the notes after them.", "structure": {"cell": {"a": 8.865, "b": 3.743, "c": 14.609}, "sites": [["Tl", "4c", 0.0593, 0.25, 0.1752], ["Mg", "4c", 0.339, 0.25, 0.9451], ["Cl", "4c", 0.2256, 0.25, 0.7945], ["Cl", "4c", 0.323, 0.25, 0.5013], ["Cl", "4c", 0.4765, 0.25, 0.0982]], "relaxed_in": "r²SCAN+rVV10", "starting_structure": "a calculated one from the Open Quantum Materials Database"}, "values": {"sites": {"Tl": {"Vzz_1e21_V_per_m2": -5.49, "asymmetry": 0.14}, "Mg": {"Vzz_1e21_V_per_m2": 0.51, "asymmetry": 0.99, "isotope": "25Mg", "quadrupole_coupling_size_MHz": 2.46, "highest_NQR_line_MHz": 0.653}, "Cl1": {"Vzz_1e21_V_per_m2": -3.88, "asymmetry": 0.33, "Vzz_axis": "along b", "isotope": "35Cl", "quadrupole_coupling_size_MHz": 7.66, "highest_NQR_line_MHz": 3.9}, "Cl2": {"Vzz_1e21_V_per_m2": -4.86, "asymmetry": 0.64, "Vzz_axis": "at 81° to its shortest bond (to Mg)", "isotope": "35Cl", "quadrupole_coupling_size_MHz": 9.59, "highest_NQR_line_MHz": 5.11}, "Cl3": {"Vzz_1e21_V_per_m2": -1.84, "asymmetry": 0.03, "Vzz_axis": "at 78° to its shortest bond (to Mg)", "isotope": "35Cl", "quadrupole_coupling_size_MHz": 3.64, "highest_NQR_line_MHz": 1.82}}}, "ground_state": {"method": "r²SCAN+rVV10", "program": "dft", "energy_above_hull_meV_per_atom": 0, "magnetic_order": "none"}, "notes_on_the_results": {"notes": ["By Löwdin's projections, Cl1's p orbital along the axis of Vzz holds 1.88 electrons, and the two across it 1.84 each on average; Cl2's p orbital along the axis of Vzz holds 1.91 electrons, and the two across it 1.87 each on average; Cl3's p orbital along the axis of Vzz holds 1.91 electrons, and the two across it 1.90 each on average. These counts move charge from anions to cations, so they compare only between sites with like neighbours, and to about 0.03 electron. In our tests an imbalance of under 0.2 electron followed the gradient poorly.", "Where the asymmetry is near 1, Vzz's sign and axis say little."]}, "run_times": {"this_property": ["r²SCAN+rVV10 single point with electric field gradients (20 atoms, 84 k-points): 9 s on 16 vCPUs (Intel Xeon).", "r²SCAN+rVV10 single point (20 atoms, 84 k-points): 16 s on 16 vCPUs (Intel Xeon).", "Together these used 6.7 vCPU-minutes."]}}